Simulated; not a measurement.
{"formula": "YIn(AsO4)2", "space_group": "I-4m2", "property": "lattice thermal conductivity", "of": {"temperature_K": 300}, "method": {"name": "the phonons' Boltzmann equation with three-phonon, four-phonon and isotope scattering, and wave-like tunnelling between branches, on forces from r²SCAN", "program": "The DFT code, phono3py 4.13 and FourPhonon 1.3, with our own scripts for the force constants", "known_error": "In our test of r²SCAN near 300 K on 44 crystals that are bonded in three dimensions, it lay typically 13% above single crystals' measured values and 50% above polycrystals', and one in ten was off by a factor of 2."}, "notes": ["The crystal is taken as perfectly ordered, and any mixing of its elements on one kind of site, as in a solid solution, would usually lower the conductivity, and greatly if their masses differ widely.", "The conductivity is a mean over directions, for the perfect lattice as it is at 0 K, whether or not that survives to this temperature.", "The force constants were fitted to the forces in 118 randomly displaced supercells, with Born charges found by perturbation theory with r²SCAN.", "The strongest bonds set the cubic forces' share, which says little of a loosely held atom.", "The carriers' medians are weighted by the heat that each mode carries, and that of the free path needn't be the product of the other two. These medians follow whichever modes still carry the heat, so more scattering can raise them.", "Branches are counted from the lowest at each wavevector.", "The phonons' mesh has 686 wavevectors, and a listed mode's share of the heat is that of all its equivalent wavevectors together. The modes nearest Γ also stand for the longer waves that the mesh misses, so their shares, and those of the lowest frequencies, depend on the mesh.", "Tunnelling between branches is in the conductivity, and is left out of the shares of the heat and of the medians.", "An element's sites are numbered in the order in which the structure lists them.", "Wavevectors q are in the reciprocal axes of the conventional cell.", "The remaining notes are on the crystal's structure and ground state.", "The gap in r²SCAN is typically 20 to 30% too narrow, by our tests."], "structure": {"cell": {"a": 6.975, "c": 6.228}, "sites": [["Y", "2a", 0, 0, 0], ["In", "2c", 0, 0.5, 0.25], ["As", "2b", 0, 0, 0.5], ["As", "2d", 0, 0.5, 0.75], ["O", "8i", 0.1842, 0, 0.6769], ["O", "8i", 0.3198, 0, 0.0698]], "relaxed_in": "r²SCAN", "starting_structure": "a calculated one, made by putting other elements into a structure from the Materials Project or the Crystallography Open Database and relaxing it with the learned potential PET-OMat"}, "values": {"conductivity_W_per_m_K": 5.6, "conductivity_by_axis_W_per_m_K": {"a": 5.1, "b": 5.1, "c": 6.7}, "isotopically_pure_conductivity_W_per_m_K": 5.6, "conductivity_in_100_nm_grains_W_per_m_K": 4.2, "conductivity_by_axis_within_one_100_nm_grain_W_per_m_K": {"a": 3.8, "b": 3.8, "c": 5.0}, "frequency_below_which_heat_is_carried_in_100_nm_grains_cm-1": {"50%": 82, "90%": 242}, "percent_of_heat_by_the_lowest_three_branches_in_100_nm_grains": 66, "lattice_thermal_diffusivity_mm2_per_s": 2.3, "isochoric_heat_capacity_MJ_per_m3_K": 2.42, "heat_carriers": {"median_free_path_nm": 22, "median_speed_km_per_s": 3.2, "median_lifetime_ps": 7.0, "percent_of_heat_capacity_that_carries_half_the_heat": 1.2}, "frequency_below_which_heat_is_carried_cm-1": {"50%": 72, "90%": 192}, "percent_of_heat_by_frequency_cm-1": {"0 to 50": 26, "50 to 100": 43, "100 to 150": 15, "150 to 200": 7, "200 to 250": 2, "250 to 300": 3, "over 300": 4}, "percent_of_heat_by_branch": {"1": 32, "2": 21, "3": 22, "4": 2, "5": 3, "6": 3, "7 to 36": 18}, "modes_that_carry_the_most_heat": [{"branch": 3, "at": "q = (1/7, 0, 1/7)", "equivalent_wavevectors": 8, "frequency_cm-1": 72, "speed_km_per_s": 6.9, "lifetime_ps": 10, "percent_of_heat": 4.9}, {"branch": 1, "at": "q = (1/7, 0, 0)", "equivalent_wavevectors": 4, "frequency_cm-1": 14, "speed_km_per_s": 2.0, "lifetime_ps": 190, "percent_of_heat": 4.0}, {"branch": 2, "at": "q = (1/7, 0, 0)", "equivalent_wavevectors": 4, "frequency_cm-1": 25, "speed_km_per_s": 3.6, "lifetime_ps": 48, "percent_of_heat": 3.3}, {"branch": 1, "at": "q = (1/7, 0, 1/7)", "equivalent_wavevectors": 8, "frequency_cm-1": 30, "speed_km_per_s": 3.1, "lifetime_ps": 31, "percent_of_heat": 3.1}, {"branch": 3, "at": "q = (0, 0, 1/7)", "equivalent_wavevectors": 2, "frequency_cm-1": 61, "speed_km_per_s": 7.7, "lifetime_ps": 16, "percent_of_heat": 3.1}, {"branch": 3, "at": "q = (1/7, 1/7, 1/7)", "equivalent_wavevectors": 8, "frequency_cm-1": 80, "speed_km_per_s": 6.5, "lifetime_ps": 8.2, "percent_of_heat": 3.0}, {"branch": 3, "at": "q = (1/7, 0, 0)", "equivalent_wavevectors": 4, "frequency_cm-1": 45, "speed_km_per_s": 6.4, "lifetime_ps": 13, "percent_of_heat": 2.8}, {"branch": 2, "at": "q = (1/7, 0, 1/7)", "equivalent_wavevectors": 8, "frequency_cm-1": 41, "speed_km_per_s": 3.9, "lifetime_ps": 12, "percent_of_heat": 1.9}], "heat_capacity_weighted_anharmonic_linewidth_percent_of_frequency": 2.2, "cubic_forces_at_classical_thermal_displacements_percent_of_harmonic": 14, "four_phonon_percent_of_heat_carrying_phonons_scattering": 8, "tunnelling_percent_of_conductivity": 7}, "ground_state": {"method": "r²SCAN", "program": "dft", "energy_above_hull_meV_per_atom": 27, "magnetic_order": "none"}, "notes_on_the_results": {"notes": ["The conductivity would be 8% higher without four-phonon scattering, and 1% higher in the relaxation-time approximation.", "Our own correction for the longest sound waves, which phono3py's mesh samples poorly, gives 12% of the conductivity.", "The grains' walls are taken to scatter every phonon. The conductivity in grains includes 0.42 W/(m K) of tunnelling, which was calculated again with the walls' scattering added to the modes' widths. The values by axis within one grain include tunnelling.", "Tunnelling isn't calculated again for the mean values without four-phonon scattering and with one isotope of each element, but is held at 0.42 W/(m K).", "By the fitted force constants, the lowest optical mode at Γ is 81 cm⁻¹, moving the atoms mostly perpendicular to c, with 100% of its kinetic energy on O (56% on O2 and 44% on O1); and the lowest mode of the waves that double the cell, at the zone-boundary point q = (0, 0, 1), is 65 cm⁻¹, moving the atoms mostly perpendicular to c, with 32% of its kinetic energy on In, 28% on As (15% on As2 and 12% on As1), 20% on Y and 20% on O (11% on O2). A mode can be low because its atoms are heavy, so these shares needn't show which atom is held most loosely.", "A separate calculation of its harmonic spectrum, by frozen waves, found no imaginary mode at its own wavevectors."]}, "run_times": {"this_property": ["Drawing of randomly displaced supercells: 3 s on 4 vCPUs (AMD EPYC).", "r²SCAN single point, 62 runs: from 15 s (36 atoms, 2×2×2 k-mesh) to 46 s (48 atoms, 9 k-points) on 4 vCPUs (Intel Xeon), summing to 28 min.", "r²SCAN single point, 60 runs: from 6 s (60 atoms, 6 k-points) to 22 s (60 atoms, 2×2×2 k-mesh) on 16 vCPUs (Intel Xeon), summing to 13 min.", "r²SCAN DFPT permittivity and Born charges with their ground state (12 atoms, 4×4×4 k-mesh, further k-points of its own for the field's response): 41 s on 4 vCPUs (Intel Xeon).", "phono3py and FourPhonon, phonon Boltzmann transport with three-phonon scattering and randomly sampled four-phonon processes, after a fit of force constants to given forces (12 atoms, 686 three-phonon q-points): 2.5 min on 16 vCPUs (AMD EPYC).", "Together these used 6.0 vCPU-hours."]}}